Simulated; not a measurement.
{"formula": "ZrTi2NiPd3As4", "space_group": "Pm", "property": "orbital make-up of the electronic states", "method": {"name": "r²SCAN, with Löwdin's projections of the states", "program": "our DFT code", "known_error": "In our tests on 61 crystals, our DFT code and VASP agreed within 0.05 eV on a centre and 1 point on a share nine times in ten, but another choice of orbitals often changes a share by 10 to 60% of itself, and typically moves a centre by 0.1 eV, or by 0.3 for an early metal's d and 0.7 for a metal's p."}, "notes": ["Our DFT code projects the states on free atoms' orbitals, made orthogonal by Löwdin's method, and our own script averages over energy, so counts and shares are approximate.", "A shell's centre is the mean energy of the middle 80% of its filled states, over all its element's atoms, and its marks are the means around their 10% and 90% points. Its count includes its share of the bonds, so a formally empty shell has one too.", "Energies are from the Fermi level, and states are counted down to −12 eV, or −17 for Zr 4d, Ti 3d, As 4s and As 4p. A shell may have gaps between its marks, so its centre is a mean and needn't be a level. Weight in a distant band can pull a mark far out, and the centre too.", "Densities of states are of both spins, and are converged to about 5%, except beside narrow peaks and in dips. Those at the Fermi level are averaged over about 0.1 eV, so beside a steep edge they take in its tail.", "The rest of the states lies in shells that aren't named, such as most elements' outer s, or in no orbital, as between the atoms. Most metals' empty p shells aren't projected on, so their neighbours' counts and shares take in part of that weight."], "structure": {"cell": {"a": 6.452, "b": 3.816, "c": 7.431, "beta": 90.46}, "sites": [["Zr", "1a", 0, 0, 0], ["Ti", "1a", 0.493, 0, 0.1383], ["Ti", "1b", 0.9217, 0.5, 0.621], ["Ni", "1a", 0.087, 0, 0.371], ["Pd", "1a", 0.593, 0, 0.7459], ["Pd", "1b", 0.3033, 0.5, 0.8798], ["Pd", "1b", 0.8324, 0.5, 0.2561], ["As", "1a", 0.1959, 0, 0.6689], ["As", "1a", 0.6912, 0, 0.4331], ["As", "1b", 0.2344, 0.5, 0.2237], ["As", "1b", 0.7033, 0.5, 0.9382]], "relaxed_in": "r²SCAN", "starting_structure": "a calculated one from the Open Quantum Materials Database"}, "values": {"filled_shells": {"Zr 4d": {"electrons_per_atom": 3.1, "centre_eV": -3.04, "lower_mark_eV": -7.7, "upper_mark_eV": -0.7}, "Ti 3d": {"electrons_per_atom": 2.9, "centre_eV": -2.21, "lower_mark_eV": -5.9, "upper_mark_eV": -0.6}, "Ni 3d": {"electrons_per_atom": 8.9, "centre_eV": -2.16, "lower_mark_eV": -4.1, "upper_mark_eV": -0.9}, "Pd 4d": {"electrons_per_atom": 9.2, "centre_eV": -3.9, "lower_mark_eV": -5.8, "upper_mark_eV": -1.8}, "As 4s": {"electrons_per_atom": 1.6, "centre_eV": -12.07, "lower_mark_eV": -12.9, "upper_mark_eV": -7.4}, "As 4p": {"electrons_per_atom": 3.8, "centre_eV": -4.18, "lower_mark_eV": -6.4, "upper_mark_eV": -1.2}}, "states_at_the_fermi_level_per_eV_per_atom": 0.18, "mean_states_per_eV_per_atom_in_ranges_from_the_fermi_level": {"−1.5 to 0 eV": 0.58, "−0.3 to 0 eV": 0.17, "0 to 0.3 eV": 0.48, "0 to 1.5 eV": 0.76}, "shares_at_the_fermi_level_percent": {"Ti 3d": 46, "As 4p": 15, "Zr 4d": 13, "Pd 4d": 11, "Ni 3d": 11, "As 4s": 1, "the rest": 4}, "states_at_the_fermi_level_per_eV_per_atom_of_its_element": {"Zr 4d": 0.26, "Ti 3d": 0.46, "Ni 3d": 0.21, "Pd 4d": 0.072, "As 4s": 0.004, "As 4p": 0.073}}, "ground_state": {"method": "r²SCAN", "program": "our DFT code", "energy_above_hull_meV_per_atom": 27, "magnetic_order": "none"}, "notes_on_the_results": {"notes": ["Within 1.5 eV of the Fermi level the density of states, per eV and atom and averaged over about 0.1 eV, is highest (1.06) at −0.75 eV. Within 1.5 eV of the Fermi level it is lowest (0.16) at −0.05 eV."]}, "run_times": {"this_property": ["Our DFT code, r²SCAN single point with density of states (11 atoms, 270 k-points, 1,530-point k-mesh for the density of states): 69 s on 16 vCPUs (AMD EPYC)."]}}